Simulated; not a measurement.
{"formula": "Ba2CaSeO6", "space_group": "Fm-3m", "property": "infrared spectrum", "method": {"name": "r²SCAN, from the harmonic vibrations at Γ and the Born charges", "program": "dft", "known_error": "In our tests of r²SCAN on 200 measured infrared and Raman lines of 41 crystals, half of the frequencies were within 1.6% and nine in ten within 7%, soft ones worst, but no intensity was compared with a measurement."}, "notes": ["By symmetry, the optical modes are A1g + Eg + 2T2g, seen in Raman spectra alone; 4T1u, seen in infrared spectra alone; and T1g + T2u, seen in neither.", "Only a few kinds of bond are examined in naming a mode's motion, so it may also stretch others.", "The lines are at their harmonic, transverse frequencies. Stability away from Γ wasn't calculated. Intensities are areas, averaged over directions and for a mole of the formula as it's written. A relative one has the largest as 100, and is null where symmetry forbids the line. Only the main shares of the kinetic energy are given.", "The remaining notes are on the crystal's structure and ground state.", "The gap in r²SCAN is typically 20 to 30% too narrow, by our tests."], "values": {"infrared_active_lines": 4, "strongest_line_cm-1": 445, "its_intensity_km_per_mol": 3151, "total_intensity_km_per_mol": 7445, "highest_polar_longitudinal_frequency_cm-1": 680, "lines": [{"frequency_cm-1": 119, "symmetry": "T2g", "relative_intensity": null, "raman_active": true, "kinetic_energy": "Ba 100%"}, {"frequency_cm-1": 132, "symmetry": "T1g", "relative_intensity": null, "raman_active": false, "kinetic_energy": "O 100%", "motion": "turns SeO₆ groups"}, {"frequency_cm-1": 144, "symmetry": "T1u", "relative_intensity": 29, "raman_active": false, "kinetic_energy": "Ba 44%, O 28%, Se 22%"}, {"frequency_cm-1": 257, "symmetry": "T1u", "relative_intensity": 57, "raman_active": false, "kinetic_energy": "Ca 82%, O 17%"}, {"frequency_cm-1": 318, "symmetry": "T2u", "relative_intensity": null, "raman_active": false, "kinetic_energy": "O 100%", "motion": "bends SeO₆ groups"}, {"frequency_cm-1": 445, "symmetry": "T1u", "relative_intensity": 100, "raman_active": false, "kinetic_energy": "Se 57%, O 39%", "motion": "bends SeO₆ groups"}, {"frequency_cm-1": 455, "symmetry": "T2g", "relative_intensity": null, "raman_active": true, "kinetic_energy": "O 100%", "motion": "bends SeO₆ groups"}, {"frequency_cm-1": 514, "symmetry": "Eg", "relative_intensity": null, "raman_active": true, "kinetic_energy": "O 100%", "motion": "stretches Se–O antisymmetrically"}, {"frequency_cm-1": 586, "symmetry": "T1u", "relative_intensity": 50, "raman_active": false, "kinetic_energy": "O 96%", "motion": "stretches Se–O antisymmetrically"}, {"frequency_cm-1": 712, "symmetry": "A1g", "relative_intensity": null, "raman_active": true, "kinetic_energy": "O 100%", "motion": "stretches Se–O symmetrically"}]}, "structure": {"cell": {"a": 8.203}, "sites": [["Ba", "8c", 0.25, 0.25, 0.25], ["Ca", "4a", 0, 0, 0], ["Se", "4b", 0.5, 0.5, 0.5], ["O", "24e", 0.2785, 0, 0]], "relaxed_in": "r²SCAN", "starting_structure": "a calculated one from the Materials Project"}, "ground_state": {"method": "r²SCAN", "program": "dft", "energy_above_hull_meV_per_atom": 0, "magnetic_order": "none"}, "notes_on_the_results": {"notes": ["The Born charges, as means over directions and each element's atoms, are 2.73 for Ba, 2.89 for Ca, 4.89 for Se and −2.21 for O. A line's dipole needn't follow from the mean Born charges, since their principal values run from −2.94 to −1.84 for O. A flat surface's strongest phonon polariton, at which the permittivity is −1, lies at 653 cm⁻¹, and most of its motion is that of lines of higher frequency than the one at 445 cm⁻¹."]}, "run_times": {"this_property": ["r²SCAN DFPT Γ-point phonons, permittivity and Born charges with their ground state (10 atoms, 4×4×4 k-mesh, further k-points of its own for the field's response): 34 s on 4 vCPUs (AMD EPYC)."]}}